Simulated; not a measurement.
{"formula": "La3IrIn", "space_group": "P2_1/m", "property": "plasma frequency and Fermi velocity", "method": {"name": "r²SCAN", "program": "The DFT code and BoltzTraP2 26.3.1", "known_error": "In our tests on 28 metals, its plasma frequencies missed the measured ones by 13% in the median and were mostly too high, most of all in the magnets Fe and FeSn, at 1.7 and 2.6 times the measured."}, "notes": ["BoltzTraP2 interpolated the bands from 1418 irreducible k-points. The sums over the Fermi surface are at 300 K, without spin–orbit coupling. The plasma frequency is Drude's, unscreened. All electrons are taken to have one mean free path λ, which isn't calculated. Correlations that make electrons heavier are left out."], "values": {"plasma_frequency_eV": 2.34, "rms_fermi_velocity_1e5_m_per_s": 2.85, "resistivity_times_mean_free_path_1e-16_ohm_m2": 27.6, "lowest_plasma_frequency_eV": 2.02, "highest_plasma_frequency_eV": 2.84, "resistivity_times_mean_free_path_along_best_axis_1e-16_ohm_m2": 19.5, "resistivity_times_mean_free_path_along_worst_axis_1e-16_ohm_m2": 35.2}, "structure": {"cell": {"a": 5.977, "b": 7.6, "c": 7.299, "beta": 109.55}, "sites": [["La", "2e", 0.1401, 0.25, 0.139], ["La", "4f", 0.3185, 0.018, 0.7148], ["Ir", "2e", 0.6181, 0.25, 0.0122], ["In", "2e", 0.7972, 0.25, 0.6856]], "relaxed_in": "r²SCAN", "starting_structure": "a calculated one from the Open Quantum Materials Database"}, "ground_state": {"method": "r²SCAN", "program": "dft", "energy_above_hull_meV_per_atom": 24, "magnetic_order": "none"}, "notes_on_the_results": {"notes": ["The plasma frequency is 2.84 eV at 7° from c, 2.07 at 7° from the normal to the bc plane and 2.02 along b, with a root mean square of 2.34. On their own k-mesh, these sums have 0.81 states per eV and atom at the Fermi level.", "The resistivity times λ is 19.5 × 10⁻¹⁶ Ω m² at 7° from c, 34.6 at 7° from the normal to the bc plane and 35.2 along b, with a harmonic mean of 27.6.", "The remaining notes are on the crystal's structure and ground state.", "Another structure of this formula, one from OQMD in space group Cmmm, lies 14 meV per atom below the crystal."]}, "run_times": {"this_property": ["r²SCAN single point with band energies, 7 runs (10 atoms, 144 k-points): from 14 s (bands at 78 k-points) to 75 s (bands at 1,418 k-points) on 16 vCPUs (Intel Xeon), summing to 4.5 min.", "BoltzTraP2, band interpolation and Boltzmann transport, 4 runs (10 atoms, 7 bands): from 3 s (78 irreducible k-points) to 13 s (1,418 irreducible k-points) on 4 vCPUs (AMD EPYC), summing to 23 s.", "Together these used 74 vCPU-minutes."]}}